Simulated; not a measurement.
{"formula": "SrPdAl9", "space_group": "P6_3/mmc", "property": "relaxed structure and formation energy", "method": {"name": "r²SCAN", "program": "dft", "known_error": "On alloys and other crystals with few anions or none in our tests, it missed measured formation enthalpies by 0.05 eV per atom and volumes by 1.5% on average. Its competing phases and elements may have used any of our builds. Put on one zero, their energies agreed within 0.13 meV per atom in nine of ten, but about one magnetic run in fifty ended in another state."}, "notes": ["A learned potential took the relaxation's first steps, and DFT finished it. No distortion of lower symmetry was looked for, except any that an order of spins or orbitals brings, so the crystal may be unstable against one.", "The hull is built from a list of measured and predicted phases of these elements, in the same method. Most of those were relaxed by a learned potential and then loosely by DFT, which in a few left the potential's cell as it was.", "In our tests the cohesive energies of 22 transition metals missed by 0.4 eV per atom on average, and a compound carries its elements' errors in proportion.", "The states at the Fermi level are averaged over about 0.1 eV.", "A label such as Al1 counts that element's sites, in the structure's order.", "The formation energy is relative to fcc Sr (ferromagnetic in r²SCAN, unlike the real metal; the moments lower that metal by about 8 meV per Sr atom), fcc Pd (ferromagnetic in r²SCAN, unlike the real metal; the moments lower that metal by about 10 meV per Pd atom) and fcc Al.", "Our list of phases has no other structure of this formula, so none was compared."], "structure": {"cell": {"a": 7.617, "c": 8.204}, "sites": [["Sr", "2b", 0, 0, 0.25], ["Pd", "2c", "1/3", "2/3", 0.25], ["Al", "6h", 0.528, 0.056, 0.25], ["Al", "12k", 0.2085, 0.417, 0.0085]], "relaxed_in": "r²SCAN", "before_relaxation": {"source": "a guess, made by putting other elements into a known structure and scaling its cell", "space_group": "P6_3/mmc", "cell": {"a": 7.656, "c": 8.057}, "sites": [["Sr", "2b", 0, 0, 0.25], ["Pd", "2c", "1/3", "2/3", 0.25], ["Al", "6h", 0.5234, 0.0468, 0.25], ["Al", "12k", 0.2086, 0.4172, 0.017]]}}, "values": {"formation_energy_eV_per_atom": -0.294, "energy_above_hull_meV_per_atom": 15, "cohesive_energy_eV_per_atom": 3.77, "band_gap_eV": 0.0, "states_at_fermi_level_per_eV_per_atom": 0.28, "unenhanced_sommerfeld_coefficient_mJ_per_K2_per_mol_of_atoms": 0.67, "density_g_per_cm3": 3.52, "volume_Å3_per_atom": 18.74, "magnetic_order": "none", "dimensions_of_bonding": 3, "is_polar": false, "nearest_neighbours_Å": {"Pd–Al": 2.57, "Sr–Al": 3.39}, "neighbours": {"Sr": "18 Al (6 at 3.39, 6 at 3.47 and 6 at 3.83 Å) and 2 Sr at 4.10 Å", "Pd": "9 Al (3 at 2.57 and 6 at 2.58 Å) [tricapped trigonal prism]", "Al1": "1 Pd at 2.57 Å, 10 Al (4 at 2.75, 4 at 3.00 and 2 at 3.17 Å) and 2 Sr at 3.83 Å", "Al2": "1 Pd at 2.58 Å, 8 Al (4 at 2.75, 2 at 2.85 and 2 at 3.00 Å) and 2 Sr at 3.39 and 3.47 Å"}, "lowest_mixture_of_other_formulas": [{"formula": "SrPdAl6", "space_group": "P4/mmm", "share_of_atoms": 0.727, "formation_energy_eV_per_atom": -0.425, "structure_is_from": "Alexandria"}, {"formula": "Al", "share_of_atoms": 0.273}], "energy_above_that_mixture_meV_per_atom": 15}, "notes_on_the_results": {"notes": ["No moments survive from a start with parallel spins."]}, "run_times": {"relaxation_and_ground_state": ["The learned potential PET-MAD, first guess at the structure, which DFT may not use (22 atoms): 14 s on 4 vCPUs (AMD EPYC).", "r²SCAN single point, 2 runs (22 atoms): 10 s (5×5×5 k-mesh, light settings) and 13 s (3×3×3 k-mesh, spin-polarised) on 4 vCPUs (AMD EPYC).", "r²SCAN single point, 2 runs (22 atoms): 9 s (294 k-points) and 9 s (5×5×5 k-mesh, spin-polarised, light settings) on 16 vCPUs (AMD EPYC).", "r²SCAN relaxation (22 atoms, 5×5×5 k-mesh, 6 steps): 13 s on 16 vCPUs (AMD EPYC).", "r²SCAN single point with band energies (22 atoms, 5×5×5 k-mesh, bands at 72 k-points): 12 s on 16 vCPUs (AMD EPYC).", "Together these used 14 vCPU-minutes."]}}